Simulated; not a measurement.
{"formula": "ScPd4Cu", "space_group": "C2/m", "property": "plasma frequency and Fermi velocity", "method": {"name": "r²SCAN", "program": "The DFT code and BoltzTraP2 26.3.1", "known_error": "In our tests on 28 metals, its plasma frequencies missed the measured ones by 13% in the median and were mostly too high, most of all in the magnets Fe and FeSn, at 1.7 and 2.6 times the measured."}, "notes": ["BoltzTraP2 interpolated the bands from 1598 irreducible k-points. The sums over the Fermi surface are at 300 K, without spin–orbit coupling. The plasma frequency is Drude's, unscreened. All electrons are taken to have one mean free path λ, which isn't calculated. Correlations that make electrons heavier are left out."], "structure": {"cell": {"a": 9.051, "b": 3.73, "c": 5.645, "beta": 108.56}, "sites": [["Sc", "2a", 0, 0, 0], ["Pd", "4i", 0.3373, 0, 0.6667], ["Pd", "4i", 0.3405, 0, 0.1802], ["Cu", "2c", 0, 0, 0.5]], "relaxed_in": "r²SCAN", "starting_structure": "a calculated one from the Alexandria database"}, "values": {"plasma_frequency_eV": 4.33, "rms_fermi_velocity_1e5_m_per_s": 5.73, "resistivity_times_mean_free_path_1e-16_ohm_m2": 16.4, "lowest_plasma_frequency_eV": 3.45, "highest_plasma_frequency_eV": 5.06, "resistivity_times_mean_free_path_along_best_axis_1e-16_ohm_m2": 12.5, "resistivity_times_mean_free_path_along_worst_axis_1e-16_ohm_m2": 24.6}, "ground_state": {"method": "r²SCAN", "program": "dft", "energy_above_hull_meV_per_atom": 83, "magnetic_order": "none"}, "notes_on_the_results": {"notes": ["The plasma frequency is 5.06 eV at 18° from [10−1], 4.34 at 10° from [101] and 3.45 along b, with a root mean square of 4.33. On their own k-mesh, these sums have 0.33 states per eV and atom at the Fermi level.", "The resistivity times λ is 12.5 × 10⁻¹⁶ Ω m² along [10−1], 15.9 at 25° from the normal to the ab plane and 24.6 along b, with a harmonic mean of 16.4."]}, "run_times": {"this_property": ["r²SCAN single point with band energies (6 atoms, 525 k-points, bands at 239 k-points): 22 s on 4 vCPUs (Intel Xeon).", "r²SCAN single point with band energies, 5 runs (6 atoms, 525 k-points): from 11 s to 23 s (both of those: bands at 320 k-points) on 16 vCPUs (Intel Xeon), summing to 88 s.", "BoltzTraP2, band interpolation and Boltzmann transport, 3 runs (6 atoms, 4 bands): from 6 s (614 irreducible k-points) to 15 s (1,598 irreducible k-points) on 4 vCPUs (AMD EPYC), summing to 29 s.", "Together these used 27 vCPU-minutes."]}}